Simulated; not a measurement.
{"formula": "K2MnGeSe4", "space_group": "I-42m", "property": "refractive index and optical absorption", "method": {"name": "r²SCAN+rVV10 by independent particles, moved to HSE06's gap, without excitons, local fields, phonons or spin–orbit coupling", "program": "dft", "known_error": "We have no test on magnets, and in our tests on 54 other crystals with direct gaps over 1.2 eV, it missed the refractive index measured below the gap by 3% on average."}, "notes": ["In a magnet one shift for all transitions is crude, and those within an ion's own shell, which colour many such crystals, are missing.", "The onsets share the error of HSE06's gap. In our tests on eight chalcogenides of divalent manganese, HSE06 missed the measured gap by 0.3 eV on average, and was about 1 eV too narrow in the one oxide.", "The remaining notes are on the crystal's structure and ground state.", "Without a U, the gap in r²SCAN+rVV10 of a compound with moments on an open d shell can be several times too narrow.", "r²SCAN+rVV10 can choose the wrong magnetic order, or give one to a crystal that really has none."], "caution": "Some of these results are doubtful; see the notes after them.", "values": {"refractive_index_at_long_wavelengths": 2.29, "electronic_permittivity": 5.26, "refractive_index_at_589_nm": 2.44, "refractive_index_at_589_nm_by_polarisation": {"across c": 2.34, "along c": 2.62}, "birefringence_at_long_wavelengths": 0.221, "birefringence_at_589_nm": 0.277, "abbe_number": null, "onset_of_direct_absorption_at_1_per_μm_eV": 2.86, "onset_above_band_gap_eV": 0.26, "onset_of_direct_absorption_at_10_per_μm_eV": 3.16, "direct_absorption_at_589_nm_per_μm": 0, "efficiency_of_an_ideal_solar_cell_0.5_μm_thick_by_direct_absorption_percent": 6.1}, "structure": {"cell": {"a": 7.953, "c": 6.614}, "sites": [["K", "4c", 0, 0.5, 0], ["Mn", "2a", 0, 0, 0], ["Ge", "2b", 0, 0, 0.5], ["Se", "8i", 0.1639, 0.1639, 0.2722]], "relaxed_in": "r²SCAN+rVV10", "starting_structure": "a calculated one from the Alexandria database"}, "ground_state": {"method": "r²SCAN+rVV10", "program": "dft", "energy_above_hull_meV_per_atom": 0, "magnetic_order": "antiferromagnetic"}, "notes_on_the_results": {"notes": ["Every transition is moved up by 0.85 eV, which makes the least direct gap 2.71 eV, as in HSE06. The band gap in HSE06 is 2.60 eV, and without phonons nothing is absorbed between the two.", "The transition across r²SCAN+rVV10's least direct gap is weak: its Kane energy 2|p|²/m is 0.05 eV, as a mean over polarisations (0.08 across c and 0.00 along c). The first transition at that point whose mean Kane energy is 1 eV or more lies 2.53 eV higher.", "Some polarisation reaches 1 per μm at 2.82 eV, and at 2.90 eV all of them do, a spread of 0.08 eV. By axis, it is first reached at 2.84 eV across c and 2.90 eV along c.", "Up to 10 eV, the mean ε₂, smoothed by 0.1 eV, has 5 peaks, of which the lowest in energy and the most prominent are 2.7 at 3.3 eV, 4.2 at 4.4 eV, 8.5 at 6.6 eV and 7.0 at 7.8 eV.", "The mean index rises by 0.1429 from 656 to 486 nm, for an Abbe number of 10.1, which doesn't count, since the crystal absorbs at or near those wavelengths.", "Sunlight (AM1.5G) offers 5.0 mA/cm² above the band gap of 2.60 eV, of which a film 500 nm thick on a mirror, with no reflection at its front, absorbs 2.9 by direct transitions. With only the radiative loss of a perfect absorber with that gap, a film's efficiency would be 6.1%.", "The order of its spins splits polarisations that the given structure makes alike, so the spread of the onsets is unsure, and the birefringence may owe something to that order."]}, "run_times": {"this_property": ["HSE06 single point with band energies (16 atoms, 18 k-points, bands at 5 k-points, spin-polarised): 94 s on 16 vCPUs (Intel Xeon).", "r²SCAN+rVV10 single point with independent-particle optics (16 atoms, 108 k-points, 197 bands, k·p interpolation between the k-points, spin-polarised): 2.6 min on 16 vCPUs (Intel Xeon).", "r²SCAN+rVV10 single point with independent-particle optics (16 atoms, 108 k-points, 1 k-point for the optics, 39 empty bands, spin-polarised): 84 s on 16 vCPUs (Intel Xeon).", "Together these used 89 vCPU-minutes."]}}